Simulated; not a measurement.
{"formula": "Tl2CaMgCl6", "space_group": "C2/m", "property": "relaxed structure and formation energy", "method": {"name": "r²SCAN+rVV10", "program": "our DFT code"}, "notes": ["A learned potential took the relaxation's first steps, and DFT finished it. No distortion of lower symmetry was looked for, except any that an order of spins or orbitals brings, so the crystal may be unstable against one.", "The values with spin–orbit coupling rest on a further run, with no atom moved. All the others leave it out. In our tests on six compounds, our DFT code and VASP differed by 0.01 eV per atom on average in the coupling's effect on the formation energy.", "The hull is built from a list of measured and predicted phases of these elements, in the same method. Most of those were relaxed by a learned potential and then loosely by DFT, which in a few left the potential's cell as it was.", "Without spin–orbit coupling, which lowers free atoms of Tl, Pb, Bi and Po, the cohesive energy is too high.", "A label such as Cl1 counts that element's sites, in the structure's order.", "The formation energy is relative to hcp Tl, fcc Ca, hcp Mg and Cl₂ molecules.", "Our list of phases has no other structure of this formula, so none was compared.", "Without spin–orbit coupling, the gap in r²SCAN+rVV10 of a halide of Tl or Pb is typically about 10% too narrow.", "With spin–orbit coupling a gap in r²SCAN+rVV10 is usually too narrow, so it needn't be nearer the real one than the gap without."], "values": {"formation_energy_eV_per_atom": -2.007, "energy_above_hull_meV_per_atom": 14, "cohesive_energy_eV_per_atom": 3.67, "band_gap_eV": 4.37, "gap_is_direct": false, "least_direct_gap_eV": 4.45, "density_g_per_cm3": 4.32, "volume_Å3_per_atom": 26.37, "magnetic_order": "none", "formation_energy_with_spin_orbit_eV_per_atom": -1.969, "band_gap_with_spin_orbit_eV": 4.07, "least_direct_gap_with_spin_orbit_eV": 4.15, "dimensions_of_bonding": 3, "is_polar": false, "nearest_neighbours_Å": {"Mg–Cl": 2.48, "Ca–Cl": 2.68, "Tl–Cl": 3.2}, "neighbours": {"Tl": "7 Cl at 3.20 to 3.63 Å [2 more Cl at 3.87 Å]", "Ca": "6 Cl (2 at 2.68 and 4 at 2.69 Å) [CaCl₆ octahedron, angles 86 to 94°]", "Mg": "6 Cl (2 at 2.48 and 4 at 2.49 Å) [MgCl₆ octahedron]", "Cl1": "1 Mg at 2.48 Å, 1 Ca at 2.68 Å and 3 Tl (1 at 3.20 and 2 at 3.63 Å)", "Cl2": "1 Mg at 2.49 Å, 1 Ca at 2.69 Å and 2 Tl at 3.25 and 3.29 Å"}, "lowest_mixture_of_other_formulas": [{"formula": "TlCaCl3", "space_group": "Cmcm", "share_of_atoms": 0.5, "formation_energy_eV_per_atom": -2.191, "structure_is_from": "the Materials Project"}, {"formula": "TlMgCl3", "space_group": "Pnma", "share_of_atoms": 0.5, "formation_energy_eV_per_atom": -1.85, "structure_is_from": "OQMD"}], "energy_above_that_mixture_meV_per_atom": 14}, "structure": {"cell": {"a": 12.372, "b": 7.157, "c": 7.312, "beta": 125.46}, "sites": [["Tl", "4i", 0.2467, 0, 0.7357], ["Ca", "2a", 0, 0, 0], ["Mg", "2d", 0, 0.5, 0.5], ["Cl", "4i", 0.2609, 0, 0.1867], ["Cl", "8j", 0.0412, 0.2572, 0.3029]], "relaxed_in": "r²SCAN+rVV10", "before_relaxation": {"source": "a calculated one from the Alexandria database", "space_group": "C2/m", "cell": {"a": 12.582, "b": 7.317, "c": 7.4, "beta": 125.24}, "sites": [["Tl", "4i", 0.2465, 0, 0.7317], ["Ca", "2a", 0, 0, 0], ["Mg", "2d", 0, 0.5, 0.5], ["Cl", "4i", 0.261, 0, 0.1869], ["Cl", "8j", 0.0413, 0.2579, 0.3026]]}}, "notes_on_the_results": {"notes": ["Through its 7 Cl, Tl shares edges with 4 Tl, 3 Ca and 3 Mg, and corners with 2 Tl, 1 Ca and 1 Mg. Through its 6 Cl, Ca shares edges with 6 Tl, and corners with 2 Tl and 6 Mg. Through its 6 Cl, Mg shares edges with 6 Tl, and corners with 2 Tl and 6 Ca.", "No moments survive from a start with parallel spins.", "The band gap is indirect, from a point near k = (0.3, 0.46, −0.26) to the zone-boundary point k = (1, 0, 0). The least direct gap lies at the zone-boundary point k = (1, 0, 0). Here k is in the reciprocal axes of the conventional cell."], "on_the_method": {"known_error": "On compounds with a large volume per atom in our tests, it missed measured formation enthalpies by 0.06 eV per atom and volumes by 1.7% on average. Its competing phases and elements may have used any of our builds. Put on one zero, their energies agreed within 0.13 meV per atom in nine of ten, but about one magnetic run in fifty ended in another state."}}, "run_times": {"relaxation_and_ground_state": ["The learned potential PET-MAD, first guess at the structure, which DFT may not use (10 atoms): 9 s on 4 vCPUs (AMD EPYC).", "Our DFT code, r²SCAN+rVV10 single point, 2 runs (10 atoms): 7 s (24 k-points) and 15 s (45 k-points, spin-polarised) on 4 vCPUs (Intel Xeon).", "Our DFT code, r²SCAN+rVV10 relaxation, 2 runs (10 atoms): 10 s (144 k-points, 2 steps) and 13 s (45 k-points, 6 steps) on 16 vCPUs (Intel Xeon).", "Our DFT code, r²SCAN+rVV10 single point with band energies (10 atoms, 48 k-points, bands at 78 k-points): 9 s on 16 vCPUs (Intel Xeon).", "Our DFT code, r²SCAN+rVV10 single point with band energies (10 atoms, 48 k-points, bands at 29 k-points): 18 s on 4 vCPUs (Intel Xeon).", "Our DFT code, r²SCAN+rVV10+SOC single point with band energies, 2 runs (10 atoms, 24 k-points): 9 s (bands at 11 k-points) and 12 s (with a search for the band edges over many further k-points) on 16 vCPUs (Intel Xeon).", "Together these used 17 vCPU-minutes."]}}